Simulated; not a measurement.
{"formula": "Rb2NbS3", "space_group": "P-1", "property": "relaxed structure and formation energy", "method": {"name": "r²SCAN+rVV10", "program": "dft"}, "notes": ["The hull is built from a list of measured and predicted phases of these elements, in the same method. Most of those were relaxed by a learned potential and then loosely by DFT, which in a few left the potential's cell as it was.", "In our tests the cohesive energies of 22 transition metals missed by 0.4 eV per atom on average, and a compound carries its elements' errors in proportion.", "A label such as Rb1 counts that element's sites, in the structure's order.", "The formation energy is relative to bcc Rb, bcc Nb and orthorhombic S₈.", "Our list of phases has no other structure of this formula, so none was compared.", "The gap in r²SCAN+rVV10 is typically 20 to 30% too narrow, by our tests."], "values": {"formation_energy_eV_per_atom": -1.418, "energy_above_hull_meV_per_atom": 31, "cohesive_energy_eV_per_atom": 4.36, "band_gap_eV": 1.22, "gap_is_direct": false, "least_direct_gap_eV": 1.42, "density_g_per_cm3": 3.17, "volume_Å3_per_atom": 31.45, "magnetic_order": "none", "dimensions_of_bonding": 3, "is_polar": false, "nearest_neighbours_Å": {"Nb–S": 2.28, "Rb–S": 3.32}, "neighbours": {"Rb1": "7 S at 3.32 to 3.59 Å", "Rb2": "7 S at 3.38 to 4.05 Å [1 more S at 4.49 Å]", "Nb": "4 S at 2.28 to 2.38 Å and 1 Nb at 2.94 Å [NbS₄ tetrahedron, angles 103 to 115°]", "S1": "1 Nb at 2.29 Å and 5 Rb at 3.32 to 3.66 Å", "S2": "2 Nb at 2.37 and 2.38 Å (77° apart) and 4 Rb (3 at 3.38 to 3.41 and 1 at 4.05 Å)", "S3": "1 Nb at 2.28 Å and 5 Rb at 3.38 to 3.59 Å"}, "shortest_distances_of_other_pairs_Å": {"Rb–Nb": 3.98}, "lowest_mixture_of_other_formulas": [{"formula": "Rb3NbS4", "space_group": "Pnma", "share_of_atoms": 0.8, "formation_energy_eV_per_atom": -1.472, "structure_is_from": "the Materials Project"}, {"formula": "RbNb6S8", "space_group": "P-3", "share_of_atoms": 0.167, "formation_energy_eV_per_atom": -1.385, "structure_is_from": "the Materials Project"}, {"formula": "Rb2S", "space_group": "Fm-3m", "share_of_atoms": 0.033, "formation_energy_eV_per_atom": -1.227, "structure_is_from": "the Materials Project"}], "energy_above_that_mixture_meV_per_atom": 31}, "structure": {"cell": {"a": 7.019, "b": 7.513, "c": 8.509, "alpha": 74.02, "beta": 68.73, "gamma": 65.91}, "sites": [["Rb", "2i", 0.083, 0.1946, 0.1464], ["Rb", "2i", 0.3393, 0.5659, 0.3075], ["Nb", "2i", 0.3748, 0.053, 0.6714], ["S", "2i", 0.16, 0.3676, 0.7219], ["S", "2i", 0.2708, 0.944, 0.4881], ["S", "2i", 0.3921, 0.823, 0.9093]], "relaxed_in": "r²SCAN+rVV10", "before_relaxation": {"source": "a calculated one from the Open Quantum Materials Database", "space_group": "P-1", "cell": {"a": 7.118, "b": 7.62, "c": 8.625, "alpha": 74.64, "beta": 68.61, "gamma": 66.13}, "sites": [["Rb", "2i", 0.0849, 0.1951, 0.144], ["Rb", "2i", 0.3343, 0.5673, 0.3061], ["Nb", "2i", 0.3756, 0.0539, 0.6705], ["S", "2i", 0.1711, 0.3678, 0.7206], ["S", "2i", 0.2671, 0.9559, 0.4848], ["S", "2i", 0.384, 0.8264, 0.9051]]}}, "notes_on_the_results": {"notes": ["DFT reaches this structure both by itself and after a learned potential has taken the relaxation's first steps. No distortion of lower symmetry was looked for, except any that an order of spins or orbitals brings, so the crystal may be unstable against one.", "Through its 4 S, Nb shares an edge with 1 Nb. That count leaves out Rb.", "No moments survive from a start with parallel spins.", "The band gap is indirect, from the zone-boundary point k = (0.5, 0.5, 0) to Γ. The least direct gap lies at the zone-boundary point k = (0.5, 0.5, 0.5). Here k is in the reciprocal axes of the conventional cell."], "on_the_method": {"known_error": "On compounds with a large volume per atom in our tests, it missed measured formation enthalpies by 0.06 eV per atom and volumes by 1.7% on average. Its competing phases and elements may have used any of our builds. Put on one zero, their energies agreed within 0.13 meV per atom in nine of ten, but about one magnetic run in fifty ended in another state."}}, "run_times": {"relaxation_and_ground_state": ["The learned potential PET-MAD, first guess at the structure, which DFT may not use (12 atoms): 13 s on 4 vCPUs (AMD EPYC).", "r²SCAN+rVV10 single point, 3 runs (12 atoms): from 5 s (36 k-points, spin-polarised) to 12 s (120 k-points) on 16 vCPUs, summing to 24 s.", "r²SCAN+rVV10 relaxation, 2 runs (12 atoms, 7 steps): 10 s (18 k-points) and 13 s (36 k-points) on 16 vCPUs (Intel Xeon).", "r²SCAN+rVV10 single point with band energies, 3 runs (12 atoms, 36 k-points): from 6 s (bands at 131 k-points) to 7 s (bands at 90 k-points) on 16 vCPUs (AMD EPYC), summing to 19 s.", "Together these used 18 vCPU-minutes."]}}